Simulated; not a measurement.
{"formula": "Ba2NiAsN", "space_group": "P4/mmm", "property": "electric field gradients and quadrupole couplings", "method": {"name": "r²SCAN", "program": "our DFT code", "known_error": "In our tests on 74 crystals, none a known magnet or with a U, 83 quadrupole couplings lay typically 10% from the measured ones, but small ones can be far off, and in four salts with nearly degenerate d orbitals Fe's Mössbauer splittings were mostly 1.6 to 3 times too large."}, "notes": ["The gradients are for atoms at rest. Vzz is the tensor's principal value of largest size. A coupling is the size of eQVzz/h, for the isotope's tabulated quadrupole moment Q (Stone, IAEA, INDC(NDS)-0833, 2021).", "The gradient at Ni is less sure than the known error says. In our repeats of gradients over 0.3 × 10²¹ V/m² that passed our other checks, our DFT code's and VASP's sizes differed by over a quarter at 17 of 48 sites of Ni and 12 of 44 of Ir, against 4% of all others."], "caution": "Some of these results are doubtful; see the notes after them.", "structure": {"cell": {"a": 5.861, "c": 3.505}, "sites": [["Ba", "2e", 0, 0.5, 0.5], ["Ni", "1a", 0, 0, 0], ["As", "1c", 0.5, 0.5, 0], ["N", "1b", 0, 0, 0.5]], "relaxed_in": "r²SCAN", "starting_structure": "a calculated one from the Alexandria database"}, "values": {"sites": {"Ba": {"Vzz_1e21_V_per_m2": 20.9, "asymmetry": 0.15, "isotope": "137Ba", "quadrupole_coupling_size_MHz": 119, "highest_NQR_line_MHz": 59.8}, "Ni": {"Vzz_1e21_V_per_m2": -2.73, "asymmetry": 0.0, "isotope": "61Ni", "quadrupole_coupling_size_MHz": 10.7, "highest_NQR_line_MHz": 5.35}, "As": {"Vzz_1e21_V_per_m2": 25.6, "asymmetry": 0.0, "Vzz_axis": "along c (towards a neighbouring As)", "isotope": "75As", "quadrupole_coupling_size_MHz": 193, "highest_NQR_line_MHz": 96.4}, "N": {"Vzz_1e21_V_per_m2": -3.57, "asymmetry": 0.0, "isotope": "14N", "quadrupole_coupling_size_MHz": 1.76, "highest_NQR_line_MHz": 1.32}}}, "ground_state": {"method": "r²SCAN", "program": "our DFT code", "energy_above_hull_meV_per_atom": 73, "magnetic_order": "ferromagnetic", "kind_of_order_is_decided_in_this_method": false}, "notes_on_the_results": {"notes": ["The run for the nuclei lost most of the crystal's weak moments, so its values aren't those of the magnetic state.", "By Löwdin's projections, As's p orbital along the axis of Vzz holds 1.01 electrons, and the two across it 1.38 each on average. These counts move charge from anions to cations, so they compare only between sites with like neighbours, and to about 0.03 electron. In our tests such counts followed large changes of a gradient, but not always those of about 10%.", "At Ba, Ni and N, a coarser mesh of k-points may change the gradient by up to a quarter, or by 0.04 × 10²¹ V/m² where it is small.", "The remaining notes are on the crystal's structure and ground state.", "DFT often gives a metal weak moments that the real one lacks, so this one's may not be real."]}, "run_times": {"this_property": ["Our DFT code, r²SCAN single point with electric field gradients (5 atoms, 3,136 k-points, spin-polarised): 51 s on 16 vCPUs (AMD EPYC).", "Our DFT code, r²SCAN single point with electric field gradients (5 atoms, 1,536 k-points, spin-polarised): 1.9 min on 4 vCPUs (AMD EPYC).", "Our DFT code, r²SCAN single point (5 atoms, 700 k-points, spin-polarised): 76 s on 4 vCPUs (Intel Xeon).", "Together these used 26 vCPU-minutes."]}}